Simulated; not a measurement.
{"formula": "Cd3Te2Se", "space_group": "Cc", "property": "point defect", "of": {"defect": "interstitial Se"}, "method": {"name": "r²SCAN+rVV10 supercell at one k-point, searched from several starting structures in PBEsol, corrected for its size, and set against HSE06's band edges", "program": "VASP 6.6.1, with our DFT code for the band edges and the permittivity, and pydefect 0.10.1 for the correction"}, "notes": ["Charges from +2 to −2 were calculated, in a supercell of 48 atoms whose images lie 11.9 Å apart. There, at one mean-value k-point, away from Γ, VASP relaxed 16 defect structures with PBEsol, and then, with r²SCAN+rVV10, the best at each charge that the defect held. A relaxation stops, often at its first step in the second functional, once it is predicted to gain under 4 meV more in the first or 8 meV in the second, and that gain is counted. One that runs out of steps may have up to 50 meV left. The size correction (after Kumagai and Oba) uses a static permittivity of 10.4.", "The remaining notes are on the crystal's structure and ground state.", "Without spin–orbit coupling, a narrow gap in r²SCAN+rVV10 of a compound of Sb, Te, Hg or Tl can be too wide as well as too narrow.", "With spin–orbit coupling a gap in r²SCAN+rVV10 is usually too narrow, so it needn't be nearer the real one than the gap without."], "caution": "Some of these results are doubtful; see the notes after them.", "values": {"host_band_gap_eV": 1.47, "stable_charges": [2, 1, 0], "transition_levels": [{"charges": "+2/+1", "above_valence_band_eV": 0.03, "below_conduction_band_eV": 1.44}, {"charges": "+1/0", "above_valence_band_eV": 0.29, "below_conduction_band_eV": 1.18}], "formation_energy_with_fermi_level_at_valence_band_top_eV": {"+2": 1.5, "+1": 1.53, "0": 1.82, "-1": 4.0, "-2": 5.55}, "formation_energy_with_fermi_level_in_mid_gap_eV": 1.82, "growth_for_these_energies": {"favours_the_defect": "most", "chemical_potentials_from_elements_at_0_K_eV": {"Se": -0.42}, "in_equilibrium_with": ["the phases into which the crystal would decompose, in its place", "elemental Te", "solid CdSe from the Materials Project", "solid CdTe from the Materials Project"]}, "opposite_growth": {"chemical_potentials_from_elements_at_0_K_eV": {"Se": -1.45}, "in_equilibrium_with": ["the phases into which the crystal would decompose, in its place", "elemental Cd", "solid CdSe from the Materials Project"], "adds_to_formation_energy_eV": 1.03}, "unpaired_electrons": {"+2": 0, "+1": 1, "0": 0}, "capture_of_a_carrier": {"charge_before": 1, "captures": "electron", "zero_phonon_line_eV": 1.18, "relaxation_energy_eV": 0.7, "mean_phonon_energy_meV": null, "huang_rhys_factor": null, "classical_barrier_to_nonradiative_capture_eV": null, "emission_peak_if_radiative_eV": 0.48, "emission_width_at_300_K_eV": 0.45}}, "structure": {"cell": {"a": 7.808, "b": 13.531, "c": 7.801, "beta": 109.37}, "sites": [["Cd", "4a", 0, 0.0756, 0], ["Cd", "4a", 0.0038, 0.2404, 0.5182], ["Cd", "4a", 0.0236, 0.4164, 0.0196], ["Te", "4a", 0.3831, 0.0846, 0.1373], ["Te", "4a", 0.3844, 0.2533, 0.6368], ["Se", "4a", 0.3839, 0.42, 0.138]], "relaxed_in": "r²SCAN+rVV10", "starting_structure": "a calculated one from the Alexandria database"}, "ground_state": {"method": "r²SCAN+rVV10", "program": "our DFT code", "energy_above_hull_meV_per_atom": 7, "magnetic_order": "none"}, "notes_on_the_results": {"notes": ["Aligned by the mean electrostatic potential, HSE06's valence-band top lies 0.23 eV below r²SCAN+rVV10's, and its conduction-band bottom 0.21 eV above r²SCAN+rVV10's, whose gap is 1.03 eV with the supercell's settings. These values leave out spin–orbit coupling, which narrows the ground state's gap by 0.21 eV. Unless it is said below, a deep level stays put while those edges move, so its depth changes by that edge's shift.", "At a charge of 0, it has 1 Te at 2.58 Å and 2 Cd at 2.59 to 2.74 Å, and one Te atom has moved 1.3 Å away from it. At a charge of +1, with one unpaired electron and 84% of the atoms' spin on one Se and two Te, it has 1 Cd at 2.58 Å and 2 Te at 2.68 to 2.75 Å, and one Cd atom has moved 0.8 Å away from it. At a charge of +2, it has 3 Te at 2.70 to 2.79 Å and 3 Cd at 2.95 to 3.11 Å.", "At a charge of −2 it or the atoms near it can rearrange, but the best such structure that was found misses being stable by 0.80 eV where it comes nearest: it has 4 Cd at 2.61 Å.", "These energies put the crystal 7 meV per atom above its competing phases of other formulas, which is within the functional's error, so it is taken as level with them, which narrows the chemical potentials' range or fixes them. From its element at 0 K, whatever else that would form, it costs 0.42 eV less.", "At a charge of +1 the defect can capture an electron from the conduction-band bottom, which frees 1.18 eV. The atoms then rearrange, by 27.6 amu^½ Å in mass-weighted distance, and give 0.70 eV to phonons, so the emission peaks at 0.48 eV. Of that relaxation, 0.07 eV is the correction for the cell's size, mostly for the ions' polarisation beyond it. The motion and its forces are only those within the cell. An atom moves by 1.5 Å or more, so that distance is too long if a like site lies nearer. By the forces that set off that motion, the phonons' mean energy is 9 meV, and so the Huang–Rhys factor is 77. That makes the band 0.19 eV wide at half its height in the cold, and 0.45 eV at 300 K. The two states' parabolas cross 0.08 eV up, which is the classical barrier to capture without light. Any error in HSE06's gap passes into these energies. One pair of parabolas doesn't describe so long a move, so the phonons' energy, the Huang–Rhys factor and the barrier can't be trusted. In our tests in GaN, this method's emission peaks were 0.15 to 0.9 eV too low.", "That near the valence-band top, and at so high a charge, (+2/+1) may not lie in the gap at all, given the error of the correction for the cell's size.", "The level (+2/+1) lies inside r²SCAN's own valence band, and would leave the gap if it moved with that edge to HSE06's. Each charge's spin was chosen at a k-point that splits degenerate levels, and in PBEsol unless another came close there, so a higher one may be the true one. Only its likeliest places were calculated, so a lower one may have been missed. Only the nearest neighbours are listed, so longer bonds may be left out."], "on_the_method": {"known_error": "This sort of defect wasn't checked systematically, but donors' levels deeper than 0.1 eV were 0.4 eV from measured ones on average, and anion vacancies' 0.6 eV; formation energies were 0.5 eV off for Schottky and Frenkel pairs, nearly all in halides, and a like calculation of neutral oxygen vacancies was 0.8 eV off."}}, "run_times": {"this_property": ["Our DFT code, r²SCAN single point, 2 runs (12 atoms): 49 s (3×3×3 k-mesh) and 52 s (108 k-points) on 4 vCPUs.", "Our DFT code, r²SCAN single point with band energies, 2 runs (12 atoms, 3×3×3 k-mesh): 15 s (bands at 5 k-points) and 65 s (bands at 80 k-points) on 4 vCPUs.", "Our DFT code, HSE06 single point (12 atoms, 36 k-points): 3.1 min on 16 vCPUs (AMD EPYC).", "Our DFT code, r²SCAN single point with band energies (12 atoms, 60 k-points, bands at 4 k-points): 60 s on 4 vCPUs (Intel Xeon Platinum 8259CL).", "Our DFT code, r²SCAN DFPT Γ-point phonons, permittivity and Born charges with their ground state (12 atoms, 4×4×4 k-mesh, 6×6×6 k-mesh for the density and further k-points of its own for the field's response): 17 s on one H100 GPU.", "pydefect, finite-size charge corrections, 16 runs: 2 s each on 4 vCPUs (Intel Xeon), summing to 32 s.", "Its runs, timed or not, include those on the perfect crystal, and any on an element, but not those behind its hull of competing phases."]}}